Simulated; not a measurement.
{"material": "amorphous Al₀.₅B₀.₅O₀.₃₃N₀.₇₈ on Si", "family": "amorphous insulators on silicon, germanium and other cubic channels", "design": {"channel": "Si", "host": "Al", "guest": "B", "share": 0.5, "nitrogen": 0.7}, "what": "one periodic stack of amorphous Al₀.₅B₀.₅O₀.₃₃N₀.₇₈ and Si(001), with two interfaces", "formula": "Al39B39N70O28Si88", "method": "A stack is periodic, with two abrupt interfaces on Si(001), and has no native oxide, interlayer, hydrogen or fixed charge. The insulator has just enough extra anions to take the electrons of the faces' cut bonds. The insulator was melted and quenched between the faces by the learned potential PET-MAD, with every mass set to 25 u, under restraints that keep the channel whole, its back bonds free of anions, the anions apart and the film unpolarised. Then r²SCAN relaxed it for up to about eight steps at one k-point, with the channel's inner planes held, and lined up the two sides by the potentials at their atoms. The insulator's edges are medians over 6 cells of the glass alone, which PET-MAD quenched and r²SCAN relaxed. They are from PBE0 with 1/ε∞ of exact exchange, in one snapshot of PET-MAD's zero-point and 300 K vibrations. The channel's edges are HSE06's at r²SCAN's lattice, with the valence edge raised as spin–orbit coupling raises r²SCAN's. The code is our DFT code, but for the channel's lattice and spin–orbit shift and the glass's ε∞, which are VASP's.", "check_against_measurements": {"summary": "This method failed its check, against internal photoemission from one group on 12 channels and photoemission from seven groups on silicon. Between channels, a change in the insulator's conduction edge over the channel's valence edge was 0.68 eV off (root mean square), where 0.5 was allowed and predicting no change gives 0.70. A change of insulator was 0.69 eV off for electrons, against 0.64, and 0.87 for holes, against 0.92. Without silica, both were about twice as far off as predicting no change. Against internal photoemission, the conduction edges of insulators other than silica lay 0.5 eV too low on silicon, on average, and 0.5 eV too high on germanium. Barriers for holes were 0.7 eV too high on average, and Al₂O₃'s and HfO₂'s on silicon 0.9 to 2.3 eV too high. Nine of the alloy channels weren't compared, SiGe among them. The channel's gap, which the barrier for electrons subtracts, is unchecked, as are the density, the permittivity and the bonds.", "properties": {}}, "caveats": ["The potential feels no long-range field, and it sets where the ions near the interface end up, and so the interface's dipole. Melting eight pairs again in r²SCAN moved their mean barriers by up to 0.7 eV, and the standard errors leave that out.", "A stack has a gap if r²SCAN gives it over 0.3 eV at its one k-point. The others are averaged in, and the mean is unsound if they are the majority.", "By our own rule, a cell is partly crystallised if its cations' strongest Bragg peak is over half a perfect crystal's. Glassy ones have 0.15 to 0.4 of it, and some lie between.", "The hybrid's gaps of these glasses can miss those of real films by about 2 eV either way. Silica's is 9.9 eV against a measured 8.9 (Afanas'ev and Stesmans, 2000)."], "against_photoemission": "This very pair wasn't compared. In the check's AlN on Si, the insulator's conduction edge over the channel's valence edge is 1.70 eV below one group's measured value, and the barrier for holes is 0.53 eV below what follows from that group's gap of the insulator. Nitrogen moves the valence edge, and this design may miss by another amount.", "this_stack": {"electron_barrier_ev": 2.211, "hole_barrier_ev": 1.941, "r2scan_gap_at_one_k_point_ev": 1.081}, "mean_of_all_stacks": {"electron_barrier_ev": 2.005, "hole_barrier_ev": 2.148, "percent_with_a_gap": 60.0}, "partly_crystallised": false, "strongest_bragg_peak_of_the_cations": 0.139, "mean_atom_of_the_channel_faces": {"bonds_to_insulator_anions": 2.0, "bonds_to_insulator_cations": 0.25, "bonds_along_the_face": 0.0, "share_with_under_four_bonds": 0.062}, "largest_force_left_ev_angstrom": 0.096, "quench_ps": 13.8, "structure_from_learned_potential": {"lattice_angstrom": [[10.88, 0.0, 0.0], [0.0, 10.88, 0.0], [0.0, 0.0, 32.776]], "sites_fractional": [["Si", 0.9762, 0.9931, 0.4215], ["Si", 0.2618, 0.2583, 0.4059], ["Si", 0.9818, 0.4452, 0.4166], ["Si", 0.2, 0.7518, 0.4085], ["Si", 0.5335, 0.9712, 0.4215], ["Si", 0.7462, 0.2825, 0.412], ["Si", 0.4742, 0.4702, 0.4124], ["Si", 0.7858, 0.7548, 0.4212], ["Si", 0.1155, 0.3617, 0.3681], ["Si", 0.3919, 0.1086, 0.3769], ["Si", 0.1112, 0.9005, 0.3712], ["Si", 0.3598, 0.6264, 0.3784], ["Si", 0.6201, 0.3873, 0.3669], ["Si", 0.8505, 0.1167, 0.3769], ["Si", 0.642, 0.8561, 0.3748], ["Si", 0.8889, 0.6147, 0.3782], ["Si", 0.9862, 0.2344, 0.332], ["Si", 0.2565, 0.0048, 0.3319], ["Si", 0.0003, 0.7478, 0.3335], ["Si", 0.2457, 0.4978, 0.3325], ["Si", 0.5, 0.2443, 0.3318], ["Si", 0.7444, 0.9929, 0.3316], ["Si", 0.4961, 0.7444, 0.3351], ["Si", 0.7564, 0.5104, 0.3314], ["Si", 0.125, 0.125, 0.2904], ["Si", 0.375, 0.375, 0.2904], ["Si", 0.125, 0.625, 0.2904], ["Si", 0.375, 0.875, 0.2904], ["Si", 0.625, 0.125, 0.2904], ["Si", 0.875, 0.375, 0.2904], ["Si", 0.625, 0.625, 0.2904], ["Si", 0.875, 0.875, 0.2904], ["Si", 0.0, 0.0, 0.249], ["Si", 0.25, 0.25, 0.249], ["Si", 0.0, 0.5, 0.249], ["Si", 0.25, 0.75, 0.249], ["Si", 0.5, 0.0, 0.249], ["Si", 0.75, 0.25, 0.249], ["Si", 0.5, 0.5, 0.249], ["Si", 0.75, 0.75, 0.249], ["Si", 0.125, 0.375, 0.2075], ["Si", 0.375, 0.125, 0.2075], ["Si", 0.125, 0.875, 0.2075], ["Si", 0.375, 0.625, 0.2075], ["Si", 0.625, 0.375, 0.2075], ["Si", 0.875, 0.125, 0.2075], ["Si", 0.625, 0.875, 0.2075], ["Si", 0.875, 0.625, 0.2075], ["Si", 0.0, 0.25, 0.166], ["Si", 0.25, 0.0, 0.166], ["Si", 0.0, 0.75, 0.166], ["Si", 0.25, 0.5, 0.166], ["Si", 0.5, 0.25, 0.166], ["Si", 0.75, 0.0, 0.166], ["Si", 0.5, 0.75, 0.166], ["Si", 0.75, 0.5, 0.166], ["Si", 0.125, 0.125, 0.1245], ["Si", 0.375, 0.375, 0.1245], ["Si", 0.125, 0.625, 0.1245], ["Si", 0.375, 0.875, 0.1245], ["Si", 0.625, 0.125, 0.1245], ["Si", 0.875, 0.375, 0.1245], ["Si", 0.625, 0.625, 0.1245], ["Si", 0.875, 0.875, 0.1245], ["Si", 0.9975, 0.0079, 0.0808], ["Si", 0.2473, 0.2492, 0.0817], ["Si", 0.0039, 0.5015, 0.0808], ["Si", 0.245, 0.75, 0.0828], ["Si", 0.5011, 0.0038, 0.0832], ["Si", 0.7446, 0.2548, 0.0816], ["Si", 0.4996, 0.5021, 0.0825], ["Si", 0.751, 0.7516, 0.0824], ["Si", 0.1181, 0.3683, 0.0367], ["Si", 0.395, 0.145, 0.043], ["Si", 0.1295, 0.8832, 0.0401], ["Si", 0.365, 0.6185, 0.0419], ["Si", 0.6315, 0.39, 0.0385], ["Si", 0.869, 0.1385, 0.0382], ["Si", 0.6257, 0.8771, 0.041], ["Si", 0.8875, 0.6407, 0.0403], ["Si", 0.9662, 0.2823, 0.9897], ["Si", 0.2911, 0.9908, 0.0078], ["Si", 0.9883, 0.787, 0.9961], ["Si", 0.2672, 0.4675, 0.9967], ["Si", 0.5129, 0.3165, 0.9833], ["Si", 0.7678, 0.9866, 0.9987], ["Si", 0.4781, 0.7629, 0.0054], ["Si", 0.7859, 0.5011, 0.9988], ["B", 0.0555, 0.8357, 0.599], ["O", 0.7477, 0.0546, 0.9514], ["N", 0.4532, 0.2976, 0.4941], ["B", 0.1122, 0.4491, 0.6083], ["B", 0.9801, 0.5577, 0.8528], ["N", 0.7142, 0.3573, 0.6588], ["N", 0.0248, 0.9539, 0.5815], ["B", 0.7233, 0.2017, 0.8501], ["B", 0.1297, 0.0366, 0.571], ["Al", 0.2658, 0.4819, 0.5513], ["Al", 0.5585, 0.9002, 0.6341], ["N", 0.2881, 0.1535, 0.8264], ["B", 0.6914, 0.6929, 0.7527], ["O", 0.5632, 0.6037, 0.5576], ["Al", 0.7984, 0.0025, 0.6805], ["O", 0.4425, 0.858, 0.4441], ["N", 0.0451, 0.0991, 0.4538], ["B", 0.6805, 0.1308, 0.4693], ["N", 0.7847, 0.8594, 0.5402], ["Al", 0.1044, 0.3439, 0.6862], ["Al", 0.0191, 0.0816, 0.742], ["O", 0.3093, 0.5179, 0.7714], ["Al", 0.9586, 0.1444, 0.8342], ["B", 0.4026, 0.9518, 0.9493], ["N", 0.9247, 0.9437, 0.7203], ["Al", 0.3161, 0.8357, 0.5752], ["Al", 0.2233, 0.5424, 0.8251], ["N", 0.1013, 0.4353, 0.5636], ["N", 0.9516, 0.5925, 0.8943], ["B", 0.026, 0.3625, 0.5427], ["N", 0.5227, 0.0573, 0.6078], ["Al", 0.4629, 0.8209, 0.7379], ["Al", 0.9113, 0.571, 0.7222], ["N", 0.9189, 0.4564, 0.8313], ["B", 0.0663, 0.9259, 0.8823], ["Al", 0.1121, 0.5979, 0.4858], ["Al", 0.5066, 0.0762, 0.7015], ["Al", 0.3341, 0.4533, 0.9129], ["N", 0.5522, 0.4656, 0.7011], ["Al", 0.3172, 0.0684, 0.7758], ["O", 0.1439, 0.0218, 0.7727], ["N", 0.3034, 0.5843, 0.5936], ["B", 0.202, 0.1126, 0.855], ["N", 0.9357, 0.3028, 0.6768], ["B", 0.4077, 0.3044, 0.5326], ["Al", 0.9609, 0.1169, 0.6002], ["N", 0.9556, 0.7978, 0.6275], ["B", 0.5961, 0.3716, 0.8072], ["Al", 0.4664, 0.6249, 0.5997], ["O", 0.0659, 0.4777, 0.4548], ["N", 0.3654, 0.852, 0.5184], ["N", 0.7373, 0.4358, 0.8819], ["B", 0.9925, 0.439, 0.7933], ["O", 0.3374, 0.645, 0.8463], ["N", 0.5699, 0.6993, 0.7532], ["N", 0.7255, 0.9287, 0.6344], ["O", 0.5335, 0.6782, 0.9707], ["Al", 0.2308, 0.2466, 0.6024], ["N", 0.4756, 0.537, 0.8969], ["B", 0.1729, 0.1086, 0.4672], ["Al", 0.9222, 0.6281, 0.6271], ["B", 0.7982, 0.4112, 0.8451], ["O", 0.5155, 0.1809, 0.9583], ["Al", 0.7943, 0.2414, 0.5419], ["Al", 0.5839, 0.5673, 0.9391], ["N", 0.8803, 0.3353, 0.4325], ["N", 0.1206, 0.4318, 0.7911], ["O", 0.9151, 0.4321, 0.757], ["B", 0.4271, 0.6476, 0.8746], ["N", 0.3471, 0.7097, 0.7132], ["O", 0.5875, 0.3975, 0.9472], ["Al", 0.5742, 0.3718, 0.8896], ["N", 0.8822, 0.4039, 0.9712], ["O", 0.2598, 0.423, 0.8634], ["B", 0.6417, 0.5749, 0.4604], ["Al", 0.3507, 0.2044, 0.9395], ["N", 0.5668, 0.4745, 0.4581], ["N", 0.1923, 0.16, 0.8994], ["O", 0.7014, 0.3679, 0.5531], ["O", 0.8239, 0.6041, 0.5804], ["Al", 0.9329, 0.2202, 0.473], ["N", 0.3638, 0.1242, 0.7258], ["N", 0.3709, 0.3598, 0.426], ["O", 0.4698, 0.7571, 0.8912], ["O", 0.9996, 0.2417, 0.8744], ["N", 0.8938, 0.9042, 0.981], ["N", 0.0117, 0.1913, 0.9489], ["N", 0.6317, 0.0121, 0.4602], ["N", 0.3875, 0.879, 0.9849], ["B", 0.2779, 0.9613, 0.5193], ["Al", 0.8423, 0.7057, 0.5364], ["N", 0.7266, 0.3115, 0.8183], ["B", 0.096, 0.9515, 0.8052], ["B", 0.9999, 0.7081, 0.9067], ["B", 0.6091, 0.3991, 0.7347], ["O", 0.2339, 0.0094, 0.4835], ["Al", 0.6759, 0.5073, 0.5775], ["N", 0.6939, 0.2951, 0.7312], ["Al", 0.8375, 0.9119, 0.5908], ["B", 0.8431, 0.3953, 0.6661], ["N", 0.2202, 0.5397, 0.9499], ["N", 0.1687, 0.7705, 0.5933], ["N", 0.0717, 0.6288, 0.8304], ["Al", 0.9412, 0.8022, 0.7525], ["B", 0.4825, 0.9179, 0.814], ["N", 0.9455, 0.2997, 0.5216], ["Al", 0.0213, 0.9151, 0.6685], ["O", 0.2516, 0.5556, 0.5054], ["N", 0.8027, 0.129, 0.5832], ["B", 0.1989, 0.4608, 0.7574], ["O", 0.5875, 0.5208, 0.6274], ["N", 0.0455, 0.7125, 0.9511], ["N", 0.643, 0.2531, 0.4533], ["N", 0.1124, 0.7345, 0.4489], ["N", 0.3401, 0.3241, 0.5644], ["Al", 0.7752, 0.9524, 0.4945], ["N", 0.8146, 0.6893, 0.7497], ["O", 0.0857, 0.5768, 0.619], ["N", 0.1579, 0.3625, 0.6344], ["N", 0.4342, 0.793, 0.6163], ["B", 0.4159, 0.099, 0.6211], ["Al", 0.6815, 0.1005, 0.6199], ["N", 0.6689, 0.1281, 0.6799], ["N", 0.4932, 0.9128, 0.6884], ["O", 0.7428, 0.5778, 0.955], ["O", 0.4108, 0.2898, 0.8982], ["N", 0.3571, 0.358, 0.97], ["N", 0.1914, 0.8971, 0.6822], ["B", 0.6967, 0.2572, 0.6895], ["B", 0.504, 0.8773, 0.8844], ["Al", 0.3534, 0.2972, 0.847], ["B", 0.0428, 0.754, 0.8341], ["O", 0.9375, 0.1766, 0.7796], ["O", 0.5089, 0.3479, 0.8367], ["N", 0.4127, 0.9256, 0.7799], ["O", 0.1726, 0.4509, 0.7173], ["Al", 0.9496, 0.0309, 0.9493], ["N", 0.7054, 0.6754, 0.4576], ["Al", 0.1869, 0.7497, 0.7148], ["B", 0.9921, 0.7668, 0.468], ["B", 0.1337, 0.6252, 0.9506], ["N", 0.2919, 0.0478, 0.9546], ["N", 0.494, 0.9656, 0.9185], ["Al", 0.4603, 0.5608, 0.7424], ["B", 0.4121, 0.8468, 0.4819], ["N", 0.2483, 0.9871, 0.5594], ["N", 0.1064, 0.1619, 0.5788], ["N", 0.793, 0.1284, 0.493], ["B", 0.9823, 0.1801, 0.6757], ["B", 0.3539, 0.2913, 0.4636], ["Al", 0.8432, 0.4889, 0.9215], ["B", 0.1865, 0.0501, 0.927], ["N", 0.3108, 0.1348, 0.6375], ["B", 0.6129, 0.4528, 0.6631], ["N", 0.0228, 0.8044, 0.8756], ["N", 0.9694, 0.6877, 0.5015], ["B", 0.1915, 0.6465, 0.6029], ["B", 0.5658, 0.3415, 0.4714], ["N", 0.8794, 0.5261, 0.6694], ["N", 0.0988, 0.1689, 0.7006], ["N", 0.8961, 0.8618, 0.4487], ["N", 0.2427, 0.2193, 0.458], ["B", 0.0632, 0.2084, 0.9077], ["Al", 0.3563, 0.821, 0.6678], ["Al", 0.246, 0.0821, 0.6876], ["N", 0.0383, 0.8382, 0.7987], ["N", 0.0868, 0.9668, 0.923], ["Al", 0.817, 0.2964, 0.7677], ["O", 0.8077, 0.1122, 0.8472], ["O", 0.6408, 0.2009, 0.8827], ["N", 0.5498, 0.9207, 0.8467], ["N", 0.5676, 0.441, 0.7734], ["Al", 0.6094, 0.0904, 0.9238], ["N", 0.0969, 0.0149, 0.8459], ["N", 0.9415, 0.0703, 0.6546], ["O", 0.0391, 0.6912, 0.7241]]}, "structure_after_r2scan": {"lattice_angstrom": [[10.88, 0.0, 0.0], [0.0, 10.88, 0.0], [0.0, 0.0, 32.776]], "sites_fractional": [["Si", 0.9759, 0.9925, 0.4221], ["Si", 0.2625, 0.2575, 0.4069], ["Si", 0.9835, 0.4455, 0.4173], ["Si", 0.2006, 0.7532, 0.4088], ["Si", 0.5317, 0.9723, 0.4225], ["Si", 0.7468, 0.2827, 0.4122], ["Si", 0.4733, 0.4703, 0.4129], ["Si", 0.7857, 0.7546, 0.4226], ["Si", 0.1165, 0.3614, 0.369], ["Si", 0.3912, 0.109, 0.3777], ["Si", 0.1099, 0.9006, 0.3711], ["Si", 0.3604, 0.6265, 0.3788], ["Si", 0.6195, 0.3875, 0.3674], ["Si", 0.8496, 0.1167, 0.3778], ["Si", 0.6411, 0.8568, 0.3759], ["Si", 0.8881, 0.6143, 0.3794], ["Si", 0.9865, 0.2345, 0.3322], ["Si", 0.2567, 0.0049, 0.332], ["Si", 0.9987, 0.7472, 0.3334], ["Si", 0.2457, 0.4969, 0.3325], ["Si", 0.4998, 0.2438, 0.3319], ["Si", 0.7444, 0.9929, 0.3319], ["Si", 0.497, 0.7447, 0.335], ["Si", 0.7561, 0.5103, 0.3317], ["Si", 0.125, 0.125, 0.2904], ["Si", 0.375, 0.375, 0.2904], ["Si", 0.125, 0.625, 0.2904], ["Si", 0.375, 0.875, 0.2904], ["Si", 0.625, 0.125, 0.2904], ["Si", 0.875, 0.375, 0.2904], ["Si", 0.625, 0.625, 0.2904], ["Si", 0.875, 0.875, 0.2904], ["Si", 0.0, 0.0, 0.249], ["Si", 0.25, 0.25, 0.249], ["Si", 0.0, 0.5, 0.249], ["Si", 0.25, 0.75, 0.249], ["Si", 0.5, 0.0, 0.249], ["Si", 0.75, 0.25, 0.249], ["Si", 0.5, 0.5, 0.249], ["Si", 0.75, 0.75, 0.249], ["Si", 0.125, 0.375, 0.2075], ["Si", 0.375, 0.125, 0.2075], ["Si", 0.125, 0.875, 0.2075], ["Si", 0.375, 0.625, 0.2075], ["Si", 0.625, 0.375, 0.2075], ["Si", 0.875, 0.125, 0.2075], ["Si", 0.625, 0.875, 0.2075], ["Si", 0.875, 0.625, 0.2075], ["Si", 0.0, 0.25, 0.166], ["Si", 0.25, 0.0, 0.166], ["Si", 0.0, 0.75, 0.166], ["Si", 0.25, 0.5, 0.166], ["Si", 0.5, 0.25, 0.166], ["Si", 0.75, 0.0, 0.166], ["Si", 0.5, 0.75, 0.166], ["Si", 0.75, 0.5, 0.166], ["Si", 0.125, 0.125, 0.1245], ["Si", 0.375, 0.375, 0.1245], ["Si", 0.125, 0.625, 0.1245], ["Si", 0.375, 0.875, 0.1245], ["Si", 0.625, 0.125, 0.1245], ["Si", 0.875, 0.375, 0.1245], ["Si", 0.625, 0.625, 0.1245], ["Si", 0.875, 0.875, 0.1245], ["Si", 0.9971, 0.0079, 0.0812], ["Si", 0.2478, 0.2492, 0.0823], ["Si", 0.0033, 0.5021, 0.0813], ["Si", 0.245, 0.7501, 0.083], ["Si", 0.5002, 0.0042, 0.0836], ["Si", 0.7444, 0.2551, 0.0818], ["Si", 0.4989, 0.5027, 0.0827], ["Si", 0.7508, 0.7522, 0.0829], ["Si", 0.1181, 0.3683, 0.0375], ["Si", 0.396, 0.1475, 0.043], ["Si", 0.1303, 0.8847, 0.0404], ["Si", 0.3643, 0.6188, 0.042], ["Si", 0.6322, 0.3921, 0.0389], ["Si", 0.8691, 0.138, 0.0385], ["Si", 0.6252, 0.8778, 0.0417], ["Si", 0.8877, 0.6424, 0.0409], ["Si", 0.968, 0.2826, 0.9906], ["Si", 0.2918, 0.9925, 0.0086], ["Si", 0.9889, 0.7883, 0.9973], ["Si", 0.2661, 0.4675, 0.9972], ["Si", 0.5133, 0.3168, 0.9846], ["Si", 0.7671, 0.9863, 0.9991], ["Si", 0.4793, 0.7633, 0.0062], ["Si", 0.7869, 0.5027, 0.9998], ["B", 0.0551, 0.8368, 0.5997], ["O", 0.7485, 0.055, 0.9519], ["N", 0.455, 0.297, 0.4948], ["B", 0.1104, 0.4498, 0.6087], ["B", 0.9809, 0.5613, 0.8538], ["N", 0.7124, 0.3601, 0.6599], ["N", 0.024, 0.9541, 0.5824], ["B", 0.7243, 0.2044, 0.8509], ["B", 0.129, 0.038, 0.5714], ["Al", 0.2663, 0.483, 0.5519], ["Al", 0.5572, 0.902, 0.6348], ["N", 0.2885, 0.1564, 0.8268], ["B", 0.689, 0.696, 0.7535], ["O", 0.5602, 0.6048, 0.5586], ["Al", 0.7979, 0.0055, 0.6806], ["O", 0.438, 0.8606, 0.4448], ["N", 0.0456, 0.0975, 0.4548], ["B", 0.6797, 0.1312, 0.4697], ["N", 0.7858, 0.8581, 0.5411], ["Al", 0.1031, 0.3462, 0.687], ["Al", 0.0186, 0.0837, 0.7425], ["O", 0.3103, 0.519, 0.7726], ["Al", 0.9583, 0.1471, 0.835], ["B", 0.4033, 0.9537, 0.9503], ["N", 0.9225, 0.9476, 0.7207], ["Al", 0.3156, 0.8385, 0.576], ["Al", 0.2234, 0.5448, 0.8257], ["N", 0.1013, 0.4349, 0.564], ["N", 0.9513, 0.5952, 0.8955], ["B", 0.0261, 0.3625, 0.5427], ["N", 0.5209, 0.0583, 0.6087], ["Al", 0.4609, 0.8237, 0.7383], ["Al", 0.91, 0.5745, 0.7226], ["N", 0.9206, 0.4588, 0.8326], ["B", 0.0634, 0.9297, 0.8833], ["Al", 0.1134, 0.5984, 0.4861], ["Al", 0.5062, 0.0785, 0.7019], ["Al", 0.3342, 0.4544, 0.9135], ["N", 0.5509, 0.4676, 0.7025], ["Al", 0.3179, 0.0722, 0.776], ["O", 0.144, 0.023, 0.7732], ["N", 0.3015, 0.5844, 0.5948], ["B", 0.2027, 0.1152, 0.8554], ["N", 0.9333, 0.3046, 0.6785], ["B", 0.4096, 0.305, 0.5335], ["Al", 0.9571, 0.1163, 0.5996], ["N", 0.9535, 0.7985, 0.6283], ["B", 0.5981, 0.3748, 0.8083], ["Al", 0.464, 0.6274, 0.6007], ["O", 0.0668, 0.4769, 0.4558], ["N", 0.3668, 0.852, 0.5198], ["N", 0.7377, 0.4396, 0.8829], ["B", 0.9926, 0.4425, 0.7942], ["O", 0.3352, 0.6483, 0.8479], ["N", 0.5677, 0.7031, 0.7544], ["N", 0.7242, 0.9315, 0.6349], ["O", 0.5341, 0.6789, 0.9713], ["Al", 0.227, 0.2481, 0.6023], ["N", 0.4757, 0.5399, 0.8979], ["B", 0.1737, 0.1064, 0.468], ["Al", 0.9206, 0.6285, 0.6271], ["B", 0.7992, 0.4149, 0.8462], ["O", 0.5166, 0.1821, 0.959], ["Al", 0.7921, 0.2454, 0.542], ["Al", 0.5851, 0.5679, 0.9401], ["N", 0.881, 0.3354, 0.4327], ["N", 0.1208, 0.4351, 0.7921], ["O", 0.9145, 0.4363, 0.7583], ["B", 0.4261, 0.6504, 0.8759], ["N", 0.3444, 0.7141, 0.7142], ["O", 0.5868, 0.3991, 0.948], ["Al", 0.5745, 0.3734, 0.8906], ["N", 0.8832, 0.4049, 0.9727], ["O", 0.2601, 0.4252, 0.8642], ["B", 0.6422, 0.5753, 0.462], ["Al", 0.3522, 0.2056, 0.9401], ["N", 0.5671, 0.4751, 0.4584], ["N", 0.1939, 0.1612, 0.8999], ["O", 0.6973, 0.3713, 0.5526], ["O", 0.8212, 0.6041, 0.5805], ["Al", 0.9328, 0.2197, 0.4733], ["N", 0.3632, 0.1275, 0.7258], ["N", 0.3719, 0.3586, 0.427], ["O", 0.4681, 0.7609, 0.8923], ["O", 0.0002, 0.2428, 0.8753], ["N", 0.8929, 0.9036, 0.9819], ["N", 0.0142, 0.1923, 0.9497], ["N", 0.6295, 0.0122, 0.4614], ["N", 0.39, 0.8815, 0.9859], ["B", 0.2783, 0.9611, 0.52], ["Al", 0.8389, 0.7034, 0.5352], ["N", 0.7282, 0.3141, 0.8195], ["B", 0.0955, 0.9545, 0.806], ["B", 0.9975, 0.7116, 0.9075], ["B", 0.6107, 0.4022, 0.736], ["O", 0.2343, 0.0064, 0.4839], ["Al", 0.6731, 0.5087, 0.5782], ["N", 0.694, 0.2968, 0.7323], ["Al", 0.8373, 0.9054, 0.5922], ["B", 0.8413, 0.3973, 0.6669], ["N", 0.2167, 0.5374, 0.9504], ["N", 0.1693, 0.773, 0.595], ["N", 0.0712, 0.6343, 0.8317], ["Al", 0.9381, 0.8057, 0.7531], ["B", 0.4847, 0.9212, 0.8147], ["N", 0.9436, 0.302, 0.5216], ["Al", 0.0199, 0.9181, 0.6685], ["O", 0.2529, 0.5571, 0.5063], ["N", 0.7999, 0.136, 0.5839], ["B", 0.1993, 0.4624, 0.7583], ["O", 0.5863, 0.5239, 0.6286], ["N", 0.0457, 0.715, 0.9517], ["N", 0.643, 0.2528, 0.4533], ["N", 0.1145, 0.735, 0.4496], ["N", 0.3385, 0.3253, 0.5646], ["Al", 0.7744, 0.9527, 0.4957], ["N", 0.8126, 0.6911, 0.7506], ["O", 0.0834, 0.5778, 0.6187], ["N", 0.1546, 0.3637, 0.6351], ["N", 0.4329, 0.7948, 0.6172], ["B", 0.4129, 0.1006, 0.6209], ["Al", 0.6797, 0.1024, 0.6198], ["N", 0.6689, 0.1314, 0.6805], ["N", 0.4918, 0.915, 0.689], ["O", 0.7439, 0.5793, 0.9563], ["O", 0.4117, 0.2925, 0.899], ["N", 0.3576, 0.3589, 0.9714], ["N", 0.1894, 0.9014, 0.6834], ["B", 0.6958, 0.2594, 0.6905], ["B", 0.5035, 0.8802, 0.8852], ["Al", 0.3545, 0.2998, 0.8476], ["B", 0.0401, 0.7589, 0.8353], ["O", 0.9375, 0.1789, 0.7805], ["O", 0.5104, 0.3491, 0.8373], ["N", 0.4146, 0.9301, 0.7806], ["O", 0.1731, 0.4521, 0.7183], ["Al", 0.9482, 0.0332, 0.9506], ["N", 0.7064, 0.677, 0.4605], ["Al", 0.1847, 0.7548, 0.7157], ["B", 0.9928, 0.7671, 0.4684], ["B", 0.1304, 0.6237, 0.9505], ["N", 0.2898, 0.05, 0.956], ["N", 0.4925, 0.9692, 0.9191], ["Al", 0.4605, 0.5621, 0.7437], ["B", 0.4114, 0.8474, 0.4829], ["N", 0.2475, 0.9889, 0.5599], ["N", 0.1032, 0.1627, 0.579], ["N", 0.792, 0.1283, 0.4936], ["B", 0.9806, 0.1823, 0.676], ["B", 0.3548, 0.2904, 0.4646], ["Al", 0.8441, 0.4899, 0.9227], ["B", 0.1854, 0.0534, 0.9281], ["N", 0.3081, 0.1364, 0.6377], ["B", 0.6115, 0.4555, 0.6642], ["N", 0.0166, 0.8089, 0.8766], ["N", 0.9704, 0.6884, 0.5018], ["B", 0.1903, 0.6479, 0.6036], ["B", 0.5665, 0.3414, 0.4718], ["N", 0.8785, 0.5278, 0.67], ["N", 0.0972, 0.1719, 0.7014], ["N", 0.8963, 0.8619, 0.4493], ["N", 0.2437, 0.2178, 0.459], ["B", 0.0655, 0.2101, 0.9084], ["Al", 0.3541, 0.8237, 0.6684], ["Al", 0.2444, 0.0854, 0.6879], ["N", 0.0344, 0.8427, 0.7997], ["N", 0.0856, 0.9701, 0.9238], ["Al", 0.8178, 0.2992, 0.7684], ["O", 0.8075, 0.1138, 0.8479], ["O", 0.6426, 0.2045, 0.8839], ["N", 0.551, 0.9228, 0.8476], ["N", 0.5715, 0.4463, 0.7747], ["Al", 0.61, 0.0926, 0.9243], ["N", 0.0986, 0.0167, 0.8466], ["N", 0.9416, 0.0728, 0.6546], ["O", 0.0375, 0.6948, 0.7251]]}, "definitions": "The barrier for holes is the channel's valence edge less the insulator's, and that for electrons is the insulator's conduction edge less the channel's. By our own rule, the glass's valence edge passes over one filled level for every 20 anions, which in oxides usually puts it 0.2 to 0.7 eV under the highest, and with nitrogen can put it further. Its conduction edge passes over up to as many empty levels that are spread over fewer than ten atoms.", "run_times": ["r²SCAN and HSE06 on the channel's crystal in our DFT code (8 atoms): 26 s on 16 vCPUs (Intel Xeon).", "melt, quench and vibrations of the glass with PET-MAD, 6 runs (139 atoms): 1,760 to 4,435 s each on 4 vCPUs (AMD EPYC, Intel Xeon).", "r²SCAN relaxation of the glass in our DFT code, 6 runs (139 atoms): 171 to 433 s each on 16 vCPUs (AMD EPYC, Intel Xeon).", "levels of the glass in our DFT code, once with HSE06 and twice with dielectric-dependent PBE0, 6 runs (139 atoms): 123 to 656 s each on 16 vCPUs (AMD EPYC, Intel Xeon).", "melt and quench of the insulator on the channel with PET-MAD, 10 runs (264 atoms): 1,373 to 1,702 s each on 16 vCPUs (AMD EPYC, Intel Xeon).", "r²SCAN relaxation of the stack in our DFT code, 10 runs (264 atoms): 94 to 337 s each on 16 vCPUs (AMD EPYC, Intel Xeon)."]}